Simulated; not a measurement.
{"formula": "TiPt3", "space_group": "Pm-3m", "property": "surface energy and work function", "of": {"face": "(1 1 0)", "termination": "half a plane of Pt, with TiPt at 1.39 Å beneath it as cut"}, "method": {"name": "r²SCAN on a slab", "program": "dft", "known_error": "In our r²SCAN tests, work functions were 0.2 eV too low on average and up to 0.7 (37 faces of 16 crystals), and five elements' mean surface energies within 21% of measurement; compounds' are untested."}, "notes": ["The surface stress is rough: in our test on one face of a metal, it went from 0.8 to 1.9 N/m with the mesh and the thickness.", "The cut leaves half of one plane on each side, and a face that ends in a whole plane can have very different values. The measurements needn't be of this ending.", "The cut breaks 27.6 Pt–Pt (2.77 Å) and 27.6 Ti–Pt (2.77 Å) bonds per nm², for the two new faces together.", "The slab is bare and stoichiometric. A learned potential (PET-OMat) chose its cut and starting positions, from which r²SCAN relaxed it. A reconstruction may have been missed, and no other thickness was tried.", "The values leave out spin–orbit coupling."], "structure": {"cell": {"a": 3.921}, "sites": [["Ti", "1a", 0, 0, 0], ["Pt", "3c", 0, 0.5, 0.5]], "relaxed_in": "r²SCAN", "starting_structure": "a measured one from the Crystallography Open Database", "slab": {"atoms": 48, "thickness_A": 16.6, "surface_cell": {"a": 5.54, "b": 7.84, "gamma": 90.0}}}, "values": {"surface_energy_J_per_m2": 2.35, "work_function_eV": 4.95, "tensile_surface_stress_averaged_over_directions_N_per_m": 1.7, "outer_atoms_move_out_from_slab_middle_A": {"Pt": -0.12}}, "measured": ["The measured work function is 5.02 eV, for the clean (111) face, by ultraviolet photoelectron spectroscopy, on a single crystal (Moors et al., AVS 56th International Symposium & Exhibition, 2009).", "A measured value depends on the face, and on how clean and flat the surface was."], "ground_state": {"method": "r²SCAN", "program": "dft", "energy_above_hull_meV_per_atom": 0, "magnetic_order": "none"}, "notes_on_the_results": {"notes": ["Another cut of this face gives 2.38 J/m², as the mean of its two sides.", "Another cut of this face gives 2.28 J/m²."]}, "run_times": {"this_property": ["The learned potential PET-OMat, first guess at the structure, which DFT may not use (4 atoms): 13 s on 4 vCPUs (AMD EPYC).", "The learned potential PET-OMat, screening and relaxations of candidate slabs, 3 runs (at most 112 atoms): from 26 s (1 face) to 72 s (8 faces) on 16 vCPUs (AMD EPYC), summing to 2.2 min.", "r²SCAN relaxation in a fixed cell, 6 runs (cell with vacuum): from 46 s (28 atoms, 49 k-points, 4 steps) to 5.2 min (48 atoms, 35 k-points, 4 steps) on 16 vCPUs, summing to 17 min.", "r²SCAN single point, 5 runs (cell with vacuum): from 17 s (28 atoms, 100 k-points) to 2.7 min (48 atoms, 70 k-points) on 16 vCPUs (AMD EPYC), summing to 7.6 min.", "r²SCAN single point, 6 runs: from 20 s (4 atoms, 3,332 k-points) to 2.2 min (16 atoms, 196 k-points, cell with vacuum) on 4 vCPUs (AMD EPYC), summing to 6.9 min.", "Together these used 7.5 vCPU-hours.", "These runs were for 6 cuts of its faces together."]}}